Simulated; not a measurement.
{"material": "amorphous Al₄₃Si₂₁Hf₁₈Ta₁₈ oxide", "family": "amorphous high-κ oxides", "design": {"base": "Al", "second": "Hf", "second_percent": 18, "third": "Si", "third_percent": 21, "fourth": "Ta", "fourth_percent": 18, "nitrogen": 0}, "nominal_atomic_percent": {"Al": 14.96, "Hf": 6.26, "O": 65.22, "Si": 7.3, "Ta": 6.26}, "method": "The learned potential PET-MAD-S 1.6 cooled 6 melts of about 101 atoms (starting temperature 3000 to 3400 K) at 66 to 75 K/ps, with its pressure corrected to DFT's, to 45% of their starting temperature, and then to 300 K in a few ps. r²SCAN+rVV10 then relaxed each glass's atoms and volume at 0 K. Springs kept the hot anions from pairing. So fast a quench leaves more disorder than a real glass has, and the composition may really crystallise or unmix. VASP then calculated the cells in r²SCAN+rVV10 at one k-point, without spin. A cell counts as relaxed if no force is over 0.15 eV/Å. A learned potential proposes how the ions follow a strain or a field, and directions in which it slides are pinned. That can leave one cell's modulus a fifth too high. The moduli are Voigt's averages, an upper bound. Neighbours are counted within 1.32 times the cation's usual distance to its three nearest anions, and their means are over the cations. The mean bond length averages each kind of bond's median. The formation energy is from the elements' crystals and molecules, whose runs had their own cutoff and k-meshes, with no correction. The electrons' responses are plain r²SCAN's. The spectrum is of independent electrons on a finer mesh, with the empty bands raised by HSE06's shift. Tauc's line is fitted where α is 30,000 to 200,000 per cm, and no gap is given where it ends well below the cells' lowest transitions. The index is at 633 nm, from ε∞ in a finite field, with that spectrum's dispersion.", "check_against_measurements": {"summary": "Against measurements on dense films and bulk glasses of oxides and oxynitrides, this method's mean error, and its root-mean-square error in a change, were: density 1% low and 5% (45 cases); Young's modulus 18% low and 21% (29 cases); index 1% high and 3% (34 cases); dielectric constant κ 3% low and 37% (76 cases); Tauc gap 13% low and 23% (31 cases, and 1 with no value). Over amorphous materials of all sorts, they were 1% high and 2% for 50 bond lengths, and 1% high and 13% for 53 coordination numbers. No formation energy or thermal conductivity was compared.", "properties": {"density": {"bar": "met", "least_change_taken_as_resolved": "12%"}, "Young's modulus": {"bar": "missed, with an error in a change of 21% (23% among films), against a bar of 11% and 64% for predicting no change", "least_change_taken_as_resolved": "26%"}, "refractive index": {"bar": "missed, with an error in a change of 4.1% among films, against a bar of 3.5% and 19% for predicting no change", "least_change_taken_as_resolved": "7%"}, "dielectric constant κ": {"bar": "missed, with an error in a change of 37% (45% among films), against a bar of 15% and 90% for predicting no change", "least_change_taken_as_resolved": "57%"}, "Tauc gap": {"bar": "missed, with an error in a change of 23%, against a bar of 9% and 39% for predicting no change", "least_change_taken_as_resolved": "26%"}, "mean bond length": {"bar": "missed, with an error in a change of 2.7% among films, against a bar of 2% and 22% for predicting no change", "least_change_taken_as_resolved": "4%"}, "mean coordination number": {"bar": "missed, with an error in a change of 13% (15% among films), against a bar of 10% and 69% for predicting no change", "least_change_taken_as_resolved": "17%"}}}, "density_g_per_cm3": {"mean": 5.227, "standard_error": 0.148, "cells": 6}, "youngs_modulus_gpa": {"mean": 112.495, "standard_error": 9.905, "cells": 6}, "refractive_index": {"mean": 1.814, "standard_error": 0.018, "cells": 4}, "static_dielectric_constant": {"mean": 10.271, "standard_error": 0.413, "cells": 4}, "tauc_gap_ev": {"mean": 5.157, "standard_error": 0.062, "cells": 4}, "mean_coordination": {"mean": 4.948, "standard_error": 0.085, "cells": 6}, "mean_bond_length_angstrom": {"mean": 1.878, "standard_error": 0.011, "cells": 6}, "formation_energy_ev_per_atom": {"mean": -3.2, "standard_error": 0.01, "cells": 6}, "reuss_lower_bound_on_youngs_modulus_gpa": 100.63, "neighbours": {"Al": {"O": {"number": 4.511, "median_distance_angstrom": 1.802}}, "Hf": {"O": {"number": 6.395, "median_distance_angstrom": 2.114}}, "O": {"Al": {"number": 1.03, "median_distance_angstrom": 1.802}, "Hf": {"number": 0.617, "median_distance_angstrom": 2.114}, "Si": {"number": 0.447, "median_distance_angstrom": 1.624}, "Ta": {"number": 0.543, "median_distance_angstrom": 1.964}}, "Si": {"O": {"number": 4.0, "median_distance_angstrom": 1.624}}, "Ta": {"O": {"number": 5.632, "median_distance_angstrom": 1.964}}}, "spectrum": {"note": "Near and below the gap it includes the defect states that so fast a quench leaves.", "photon_energy_ev": [4.2, 4.7, 5.2, 5.7, 6.2, 6.7, 7.2, 7.7, 8.2], "epsilon_2": [0.0, 0.001, 0.027, 0.246, 0.757, 1.477, 2.146, 2.603, 2.682]}, "notes_on_the_results": {"remarks": ["HSE06's highest filled and lowest empty levels at Γ, which may be a defect's, lie 5.18, 4.79, 4.78, 4.88 eV apart in the cells. It puts the six levels on each side of the gap 1.15 eV further apart, on average, than r²SCAN does.", "Tauc's line is fitted to the cells' mean r²SCAN spectrum of independent electrons, raised by that much, where α is 30,000 to 200,000 cm⁻¹. α first reaches 10,000 cm⁻¹ at 5.45 eV and 100,000 cm⁻¹ at 6.20 eV.", "The cells' own indices are 1.787, 1.778, 1.835, 1.854, and those cells' mean density is 5.335 g/cm³."]}, "run_times": ["melt and quench on the learned potential PET-MAD-S 1.6 (with VASP's single points, to correct its pressure), 6 runs (98 to 103 atoms): 3,601 to 7,582 s each on 4 vCPUs (AMD EPYC, Intel Xeon).", "r²SCAN+rVV10 relaxation in VASP, 6 runs (98 to 103 atoms): 391 to 658 s each on 16 vCPUs (AMD EPYC, Intel Xeon).", "r²SCAN response to a field in VASP, 4 runs (98 to 103 atoms): 830 to 2,167 s each on 16 vCPUs (AMD EPYC, Intel Xeon).", "r²SCAN+rVV10 force constants in VASP, 4 runs (98 to 103 atoms): 434 to 761 s each on 16 vCPUs (AMD EPYC).", "r²SCAN+rVV10 elastic constants in VASP, 6 runs (98 to 103 atoms): 614 to 1,551 s each on 16 vCPUs (AMD EPYC, Intel Xeon).", "HSE06 levels in VASP, 4 runs (98 to 103 atoms): 180 to 263 s each on 16 vCPUs (AMD EPYC).", "r²SCAN optical spectrum in VASP, 4 runs (98 to 103 atoms): 416 to 440 s each on 16 vCPUs (AMD EPYC, Intel Xeon)."]}